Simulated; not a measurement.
{"property": "capture of carriers at a defect's level", "host": "crystalline InGaZnO₄, with Ga and Zn ordered in rows", "formula": "InGaZnO4", "space_group": "P2/m", "defect": "W on a site of In next to an interstitial O", "symbol": "W_In–O_i", "level": "(+2/+1)", "lies_on": "site 1 of In's 2 kinds (6 O at a mean 2.19 Å in the crystal)", "method": "Every value is calculated by DFT, and not measured, in our plane-wave PAW DFT code. Each is under its method's name: the screened hybrid HSE06; DD-r²SCAN, which is r²SCAN with a share of 1/ε∞ = 0.247 of unscreened exact exchange; the middle-range hybrid HISS; or plain r²SCAN, whose gap is too narrow. The cell has 168 sites, on r²SCAN's lattice, with one mean-value k-point and smooth cutoffs centred on 510 eV (HSE06 and HISS) and 540 eV (DD-r²SCAN and r²SCAN). Each charge's start came from a search of many sites, shapes and spins in r²SCAN and HSE06, on an earlier build. HSE06 relaxed those starts. To find two states that a downhill path joins, one charge's structure is then given the other charge and relaxed. Each method relaxed both states at those spins, and followed each along the line through the minima, with closed shells kept unpolarised. Lower electronic states were searched for at both minima's structures, and not at the other points. The points take a looser SCF tolerance than the default, which moved a test's energy by under 0.2 meV. Where the carrier leaves its orbital on the defect, the difference of the two curves is extended as a straight line. Levels have Kumagai and Oba's correction (Phys. Rev. B 89, 195205), and count from that method's own band edges. The ions beyond the cell are added, as a second vibration that a point charge displaces, to the relaxation energies, Huang–Rhys factors, light, barriers and cross-sections. Cross-sections follow Alkauskas, Yan and Van de Walle (Phys. Rev. B 90, 075202), on each method's anharmonic curves. All take HSE06's electron–phonon coupling with the bands within 26 meV of the edge, uncorrected for the cell's charge, and a point charge's Sommerfeld factor at HSE06's harmonic mean mass. That analysis is by our own code. There is no spin–orbit coupling, dispersion term, vibrational entropy or narrowing of the gap by vibrations.", "lab_check": {"result": "This kind missed most of the marks that were set before it was compared with measurements. Only its levels passed. The figures are HSE06's, mostly for Si, Ge and GaN, and no gate oxide or silicon nitride was checked.", "levels": "Passed in HSE06 and DD-r²SCAN, and missed in the other two. 55 of 57 were found, and missed by 0.13 eV on average (10% of the gap), and by up to 0.67. DD-r²SCAN's missed by 0.13, HISS's by 0.18 and r²SCAN's by 0.28. Differences within a host missed by 0.14 eV, which is 90% of their mean size, though those over 0.2 eV had the right sign in 93% of pairs. The only three in oxides (Ga₂O₃ and ZnO) were all about 0.4 eV too shallow (34 to 71% of their depth). HSE06's gaps of GaN and AlN are 8% too narrow, and the other hybrids' 5 to 16% too wide. Oxides' gaps may be further off.", "relaxation_energies": "Missed. 20 were too large by 0.17 eV on average (53% of the measured mean), as an offset and not a factor, and the other hybrids' were larger still. In GaN about 0.07 eV of that comes from how the measured ones are defined. Changes within a host were good to 28%, and those over 0.1 eV had the right sign in 96% of pairs. Ten phonon energies were 37% too low, largely as they leave out the ions beyond the cell.", "light": "Missed. All 16 energies were too low, by 0.45 eV on average (17%; DD-r²SCAN's missed by 12% and HISS's by 11%) and by up to 1.3 in ZnO, though changes over 0.2 eV within a host all had the right sign. Ten widths in GaN were within 11% on average, but their order was unreliable.", "cross_sections": "Missed badly. 30 of 44 got a value. The 16 that release under three times their relaxation energy were off by a median factor of 10, and by up to 10⁵. The other 14 were off by a median factor of about 6,000, and by up to 10¹⁰ or more, nearly all too low, as were all 7 at attractive centres.", "barriers": "Missed. The cross-sections' own had a value for only 11, which missed by 0.02 eV on average, or as much as their size. Of the 16 classical barriers on the curves, 8 were under 0.1 eV, and the rest were 0.12 to 2.3 eV. So a high barrier or a small cross-section here doesn't show that the real capture is slow."}, "known_error": "A random sample, of 69 levels of 25 defects, was repeated in HSE06 in a cell about twice as large, at one k-point. In gaps over 2 eV the levels moved by 0.3% of the gap on average, the relaxation energies by 1.5% of their mean and the barriers by 5% of theirs. In narrower gaps those were 1.3%, 7% and 27%, the last mostly in a few cases. Cross-sections typically moved under twofold, but at worst by over 10⁵ (in Ge). By the later, fuller set of those repeats, about one in nine distances between the minima, and one in seven Huang–Rhys factors, moved by 10% or more. Searching 26 crossings in all coordinates changed their barriers by about 20% of their mean, and lowered 5 by over 0.1 eV. In a small cell, VASP's HSE06 repeated 172 sums of the two relaxation energies to 0.3% of their mean in the wider gaps, and to 0.5% in the narrower. In one more it ended in another electronic state, and was 55% higher. A barrier that rests on an extended curve is rough. Searching 61 defects again, with three times the random moves, found a lower state at 7 of their 183 stable charges (4%).", "definitions": "Q is the mass-weighted distance along the straight line from the higher charge's minimum (x = 0) to the lower's (x = 1). A charge's relaxation energy is its energy at the other's structure above its own minimum. Its phonon energy is from the cell's curvature along Q about that minimum, and its Huang–Rhys factor counts the phonons in its relaxation. A barrier on the curves is the least classical energy at which the two states meet, with the carrier at its band's edge. Tunnelling or a crossing off the line can make a real activation energy far lower, and a repulsive centre's field adds to it. Marcus's is (released − λ)²/4λ, for the mean relaxation energy λ, where the two are within twofold. A capture is inverted if it releases more than the final charge's relaxation energy. Light's energies are vertical ones, between the level and that band's edge. They're given where they lie in the gap and both charges keep the carrier on the defect, and don't show that it glows. A width is at half height, for a Gaussian. It takes one vibration along the line for all those in the cell, and so is narrower than they would give wherever soft and stiff ones both take part. A cross-section is for direct capture by many phonons alone, into one final structure, and is the coefficient over √(3kT/m), with the density-of-states mass. It leaves out capture through excited or hydrogen-like states, other vibrations, Auger capture and light, so a real one can be far larger. The carrier is taken to be in its band, though many oxides trap holes by themselves. A host's atom between the sites, with an empty site beside it, has sometimes just swung aside by about 1 Å, with its bonds whole. A small v is a vacancy.", "notes_with_values_in_HSE06_unless_they_name_another_method": ["Some of these results are doubtful; see the notes after them."], "band_gap_eV": {"HSE06": 3.02, "DD-r²SCAN": 4.08, "HISS": 4.04, "r²SCAN": 1.79}, "level_above_valence_band_eV": {"HSE06": 0.51, "DD-r²SCAN": 1.13, "HISS": 1.03, "r²SCAN": -0.35}, "distance_between_the_minima_u½Å": {"HSE06": 5.53, "DD-r²SCAN": 5.75, "HISS": 5.88, "r²SCAN": 5.21}, "longest_move_of_an_atom_Å": {"HSE06": 0.33, "DD-r²SCAN": 0.31, "HISS": 0.3, "r²SCAN": 0.33}, "part_of_each_relaxation_energy_from_ions_beyond_the_cell_eV": 0.26, "states": [{"charge": 2, "net_spin_μB": 1, "structure_in_HSE06": "One O lies between the sites, with 2 In at 2.02 to 2.03 Å, 4 O at 2.16 to 2.38 Å and 1 W at 2.22 Å. One W lies on a 6-fold site of In, with 7 O at 1.78 to 2.22 Å. Those two atoms are 2.22 Å apart. Of the host's other atoms, these have drawn apart: O–In from 2.21 to 2.92 Å.", "relaxation_is_a_rough_one_from_an_extended_curve_in": "HSE06 and r²SCAN", "relaxation_energy_eV": {"HSE06": 1.28, "DD-r²SCAN": 1.42, "HISS": 1.57, "r²SCAN": 0.86}, "phonon_energy_meV": {"HSE06": 17, "DD-r²SCAN": 18, "HISS": 18, "r²SCAN": 15}, "Huang_Rhys_factor": {"HSE06": 63.0, "DD-r²SCAN": 69.0, "HISS": 76.0, "r²SCAN": 45.0}}, {"charge": 1, "net_spin_μB": 0, "structure_in_HSE06": "One O lies between the sites, with 1 W at 1.98 Å, 2 In at 2.06 Å and 4 O at 2.29 to 2.37 Å. One W lies on a 6-fold site of In, with 7 O at 1.79 to 2.18 Å. Those two atoms are 1.98 Å apart. Of the host's other atoms, these have drawn apart: In–O from 2.15 to 2.82 Å, O–In from 2.21 to 3.04 Å and In–O from 2.15 to 2.83 Å.", "relaxation_energy_eV": {"HSE06": 1.71, "DD-r²SCAN": 1.8, "HISS": 1.87, "r²SCAN": 1.47}, "phonon_energy_meV": {"HSE06": 23, "DD-r²SCAN": 22, "HISS": 22, "r²SCAN": 23}, "Huang_Rhys_factor": {"HSE06": 67.0, "DD-r²SCAN": 72.0, "HISS": 76.0, "r²SCAN": 57.0}}], "electron_capture": {"reaction": "W_In–O_i(+2) + e⁻ → W_In–O_i(+1)", "centre": "attractive", "energy_released_eV": {"HSE06": 2.51, "DD-r²SCAN": 2.95, "HISS": 3.02, "r²SCAN": 2.14}, "barrier_on_the_curves_eV": {"r²SCAN": 0.07}, "Marcus's_barrier_eV": {"HSE06": 0.17, "DD-r²SCAN": 0.28, "HISS": 0.25, "r²SCAN": 0.2}, "emitted_light_eV": {"HSE06": 0.8, "DD-r²SCAN": 1.15, "HISS": 1.15, "r²SCAN": 0.66}, "its_width_at_0_K_eV": {"HSE06": 0.49, "DD-r²SCAN": 0.5, "HISS": 0.5, "r²SCAN": 0.48}, "doubts_on_the_cross_section": "An attractive centre often captures much faster through its hydrogen-like states.", "direct_multiphonon_cross_section_at_300_K_cm²": {"HSE06": 3.8e-16, "DD-r²SCAN": 2.1e-17, "HISS": 2.5e-17, "r²SCAN": 9.1e-16}, "its_range_among_the_hybrids_in_decades": 1.3, "in_HSE06": {"coupling_eV_per_u½Å": 0.02, "coupling_taken_at": "W_In–O_i(+2)", "Sommerfeld_factor_at_300_K": 14.0, "coefficient_at_300_K_cm³_per_s": 9e-09, "cross_section_cm²": {"150 K": 1.3e-16, "450 K": 6.3e-16}, "its_activation_energy_near_300_K_eV": 0.04}}, "hole_capture": {"reaction": "W_In–O_i(+1) + h⁺ → W_In–O_i(+2)", "centre": "repulsive", "energy_released_eV": {"HSE06": 0.51, "DD-r²SCAN": 1.13, "HISS": 1.03, "r²SCAN": -0.35}, "barrier_rests_on_an_extended_curve_in": "DD-r²SCAN", "barrier_on_the_curves_eV": {"DD-r²SCAN": 0.03, "HISS": 0.07}, "Marcus's_barrier_eV": {"HSE06": 0.16, "DD-r²SCAN": 0.04, "HISS": 0.07, "r²SCAN": 0.49}, "absorbed_light_that_frees_the_carrier_eV": {"HSE06": 2.22, "DD-r²SCAN": 2.93, "HISS": 2.89, "r²SCAN": 1.13}, "doubts_on_the_cross_section": "The coupling along the line is very weak, as it is where symmetry forbids it, so other vibrations, or a band just past the edge, may carry the capture.", "direct_multiphonon_cross_section_at_300_K_cm²": {"HSE06": 9.2e-22, "DD-r²SCAN": 1.1e-19, "HISS": 2.7e-20, "r²SCAN": "under 1e-24"}, "its_range_among_the_hybrids_in_decades": 2.1, "in_HSE06": {"coupling_eV_per_u½Å": 0.0024, "coupling_taken_at": "W_In–O_i(+2)", "Sommerfeld_factor_at_300_K": 0.00055, "coefficient_at_300_K_cm³_per_s": 7.5e-15, "cross_section_cm²": {"150 K": 2.5e-24, "450 K": 1.1e-20}, "its_activation_energy_near_300_K_eV": 0.18}}, "agreement_between_methods": {"the_level_lies": {"in the gap's lower half": "HSE06, DD-r²SCAN and HISS", "outside the gap": "r²SCAN"}, "the_lower_barrier_on_the_curves_is": {"the electron's": "HSE06 and r²SCAN", "the hole's": "DD-r²SCAN and HISS"}, "the_electron's_capture_is": {"inverted": "HSE06, DD-r²SCAN, HISS and r²SCAN"}, "the_hole's_capture_is": {"not inverted": "HSE06, DD-r²SCAN, HISS and r²SCAN"}, "range_of_λ_among_the_hybrids_as_percent_of_its_mean": 14}, "atoms_in_HSE06": {"orbital_that_takes_the_carrier": "By Löwdin's projections at x = 0.5 and one k-point, which can make like atoms differ, it has 59% on O8 (mostly p), 12% on O1 (mostly p) and 6% on O10 (mostly p), and 2% on the half of the atoms that is furthest from the defect.", "bonds_and_near_distances_that_change_most_Å_from_+2_to_+1": ["In1–O8 2.730 → 2.286", "O1–W1 2.220 → 1.982", "O8–In2 2.505 → 2.276", "O1–O8 2.16 → 2.37", "O11–Ga2 2.302 → 2.465", "Ga1–O12 2.135 → 2.266", "O9–In1 2.100 → 2.224"], "columns": "atom | place at x = 0, in Å from the defect's middle | move to x = 1, in Å | moments at x = 0 and 1, in μB | Bader charges likewise", "nearest_atoms": ["O1 | 0.93 0.53 -0.31 | -0.29 -0.14 -0.07 | 0.16 0.00 | -1.09 -1.16", "W1 | -0.93 -0.53 0.31 | -0.04 -0.02 0.02 | 0.02 0.00 | 3.18 3.19", "O2 | -0.06 -0.03 1.78 | -0.05 -0.01 0.04 | 0.01 0.00 | -1.11 -1.13", "O3 | 0.18 -1.70 -0.63 | -0.13 -0.11 -0.04 | 0.01 0.00 | -1.20 -1.22", "O4 | -1.38 1.04 -0.63 | -0.18 -0.07 -0.04 | 0.01 0.00 | -1.21 -1.22", "In1 | 2.39 -0.65 0.44 | 0.02 0.15 -0.28 | 0.00 0.00 | 1.95 1.96", "In2 | 0.65 2.42 0.36 | 0.11 -0.06 -0.19 | 0.00 0.00 | 1.95 1.95", "O5 | -2.62 0.17 1.36 | -0.04 -0.01 0.02 | 0.00 0.00 | -1.28 -1.29", "O6 | -1.18 -2.35 1.36 | -0.03 -0.01 0.02 | 0.00 0.00 | -1.28 -1.28", "O7 | -2.57 -1.47 -0.68 | -0.07 -0.04 0.00 | 0.00 0.00 | -1.31 -1.31", "O8 | 2.64 1.68 -0.96 | 0.01 -0.12 0.15 | 0.69 0.00 | -0.89 -1.33", "O9 | 2.17 -2.48 1.46 | 0.01 0.13 -0.09 | 0.00 0.00 | -1.31 -1.32", "O10 | 3.90 2.27 -3.04 | 0.03 0.01 -0.01 | 0.05 0.00 | -1.31 -1.33", "O11 | 0.59 -3.41 3.70 | 0.02 0.03 -0.11 | 0.00 0.00 | -1.33 -1.34", "Ga1 | 2.18 -2.49 3.47 | 0.00 0.04 -0.11 | 0.00 0.00 | 2.00 1.99", "O12 | 2.18 -2.49 5.60 | -0.01 -0.02 0.02 | 0.00 0.00 | -1.33 -1.33", "Ga2 | 0.61 -3.44 6.01 | 0.01 0.01 0.05 | 0.00 0.00 | 1.99 1.98"]}, "curves_in_HSE06": {"columns": "x | Q in u½Å | the cell's energy in eV above its own minimum, of W_In–O_i(+2) | of W_In–O_i(+1). Brackets mark a point that the curve leaves out, as one charge's electrons are changing their state there or before it, and a dash one that wasn't obtained.", "points": ["-1.48 | -8.20 | 2.608 | (6.039)", "-1.10 | -6.10 | 1.411 | (4.850)", "-0.73 | -4.06 | 0.609 | 3.643", "-0.36 | -2.01 | 0.145 | 2.461", "0.00 | 0.00 | 0.000 | 1.448", "0.25 | 1.38 | 0.068 | 0.868", "0.50 | 2.77 | 0.265 | 0.412", "0.75 | 4.15 | 0.571 | 0.110", "1.00 | 5.53 | (0.868) | 0.000", "1.29 | 7.12 | (1.022) | 0.169", "1.53 | 8.47 | (1.459) | 0.628", "1.77 | 9.80 | (2.238) | 1.431", "2.01 | 11.10 | (3.416) | 2.637"]}, "host_crystal": {"primitive_cell_Å": ["6.6346 0.0248 0.0275", "-1.6479 2.8543 0.0000", "1.6985 0.9806 8.6074"], "supercell_matrix": [[-2, -3, 1], [0, 3, -1], [-1, -3, -1]], "nearest_image_Å": 13.2, "means_over_directions_in_r²SCAN": {"optical_permittivity": 4.05, "static_permittivity": 11.9, "mean_longitudinal_optical_phonon_meV": 70}, "masses_of_one_band_and_valley_in_HSE06": {"electron": {"density_of_states": 0.25, "harmonic_mean": 0.25}, "hole": {"density_of_states": 2.1, "harmonic_mean": 1.7}}}, "notes_on_the_results": {"notes_with_values_in_HSE06_unless_they_name_another_method": ["This W_In–O_i(+2) lies 0.50 eV above the lowest that was found at that charge, and so is metastable. The level between the two charges' lowest states is at 1.01 eV from the valence band's edge.", "W_In–O_i(+2) is never the lowest charge (a negative U), by at least 0.45 eV: +3 and +1 are equal at 1.46 eV from the valence band's edge.", "In DD-r²SCAN the carrier changes its orbital on the defect between the minima. The curves keep to one orbital, so barriers beyond that change are less sure.", "In r²SCAN the level lies outside the gap, so one of the two charges would give up its carrier to a band."]}, "run_times": ["HSE06 relaxation and search for lower electronic states in our DFT code, 4 runs (169 atoms): 26 to 72 s each on one H100.", "HSE06 in our DFT code: both charges' relaxations, the points of both curves, and the searches for lower electronic states (169 atoms): 301 s on one H100.", "HSE06 relaxation of the perfect supercell, and band edges in the primitive cell, in our DFT code (168 atoms): 20 s on one H200.", "HSE06 electron–phonon couplings with the band edges in our DFT code (169 atoms): 115 s on one H100.", "DD-r²SCAN in our DFT code: both charges' relaxations, the points of both curves, and the searches for lower electronic states (169 atoms): 338 s on one H100.", "DD-r²SCAN relaxation of the perfect supercell, and band edges in the primitive cell, in our DFT code (168 atoms): 27 s on one H200.", "HISS in our DFT code: both charges' relaxations, the points of both curves, and the searches for lower electronic states (169 atoms): 295 s on one H100.", "HISS relaxation of the perfect supercell, and band edges in the primitive cell, in our DFT code (168 atoms): 41 s on one H200.", "r²SCAN in our DFT code: both charges' relaxations, the points of both curves, and the searches for lower electronic states (169 atoms): 1,325 s on 32 vCPUs (AMD EPYC 9755).", "r²SCAN relaxation of the perfect supercell, and band edges in the primitive cell, in our DFT code (168 atoms): 18 s on 32 vCPUs (AMD EPYC)."]}